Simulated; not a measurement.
{"formula": "Cd5SeS4", "space_group": "R3m", "property": "point defect", "of": {"defect": "S on Se's site"}, "method": {"name": "HSE06 supercell at one k-point, with the atoms held where r²SCAN+rVV10 left them after a search in PBEsol, and corrected for its size", "program": "VASP 6.6.1, with our DFT code for the band gap and the permittivities, and pydefect 0.10.1 for the correction", "known_error": "This sort of defect wasn't checked systematically, but donors' levels deeper than 0.1 eV were 0.3 eV from measured ones on average, and anion vacancies' 0.5 eV."}, "notes": ["Charges from +2 to −2 were calculated, in a supercell of 70 atoms whose images lie 11.0 Å apart. There, at one k-point, VASP relaxed 15 defect structures with PBEsol, and then, with r²SCAN+rVV10, the best at each charge that the defect held. A relaxation stops, often at its first step in the second functional, once it is predicted to gain under 4 meV more in the first or 8 meV in the second, and that gain is counted. One that runs out of steps may have up to 50 meV left. The size correction (after Kumagai and Oba) uses a static permittivity of 9.1 to 9.2 by axis.", "An electron that might trap itself beside it wasn't sought. Only the nearest neighbours are listed, so longer bonds may be left out.", "The remaining notes are on the crystal's structure and ground state.", "The gap in r²SCAN+rVV10 is typically 20 to 30% too narrow, by our tests."], "values": {"host_band_gap_eV": 1.71, "stable_charges": [0], "transition_levels": []}, "structure": {"cell": {"a": 4.171, "c": 51.133}, "sites": [["Cd", "3a", 0, 0, 0], ["Cd", "3a", 0, 0, 0.1965], ["Cd", "3a", 0, 0, 0.3987], ["Cd", "3a", 0, 0, 0.5955], ["Cd", "3a", 0, 0, 0.7976], ["Se", "3a", 0, 0, 0.6471], ["S", "3a", 0, 0, 0.0494], ["S", "3a", 0, 0, 0.2461], ["S", "3a", 0, 0, 0.4483], ["S", "3a", 0, 0, 0.8472]], "relaxed_in": "r²SCAN+rVV10", "starting_structure": "a calculated one from the Alexandria database"}, "ground_state": {"method": "r²SCAN+rVV10", "program": "our DFT code", "energy_above_hull_meV_per_atom": 7, "magnetic_order": "none"}, "notes_on_the_results": {"notes": ["VASP then ran HSE06 on two of the defect's structures and on the perfect cell, with the atoms held. Those are the states that were stable in r²SCAN or might become so, and the hybrid hasn't tested any other charge. The valence-band top is the perfect cell's highest level, moved by r²SCAN's step from its k-point to the true top, and the gap of 1.7 eV is HSE06's by our DFT code.", "The defect is neutral at every Fermi level, with no level found in the gap. No positive state was found to be stable in the gap (though the crossing (+1/0) lies only 0.27 eV inside the valence band). No negative state was found to be stable in the gap.", "Counting from the valence-band top, the study from r²SCAN+rVV10's energies, in the same gap, has no level in the gap.", "At a charge of 0, it has 4 Cd at 2.52 to 2.55 Å, where Se had 4 Cd at 2.61 to 2.64 Å."]}, "run_times": {"this_property": ["Our DFT code, r²SCAN single point, 2 runs (10 atoms): 5 s (49 k-points) and 12 s (196 k-points) on 4 vCPUs (Intel Xeon).", "Our DFT code, r²SCAN single point with band energies, 3 runs (10 atoms): from 11 s (100 k-points, bands at 4 k-points) to 26 s (49 k-points, bands at 3 k-points) on 4 vCPUs (Intel Xeon), summing to 53 s.", "Our DFT code, HSE06 single point (10 atoms, 100 k-points): 60 s on 16 vCPUs (Intel Xeon).", "Our DFT code, r²SCAN DFPT Γ-point phonons, permittivity and Born charges with their ground state (10 atoms, 121 k-points, 864-point k-mesh for the field's response in a reduced basis): 24 min on 16 vCPUs (Intel Xeon).", "pydefect, finite-size charge corrections, 16 runs: 2 to 3 s each on 4 vCPUs (Intel Xeon), summing to 33 s.", "Its runs, timed or not, include those on the perfect crystal, and the semilocal search for the defect's structures."]}}